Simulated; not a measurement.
{"formula": "LaBiTe", "space_group": "Pnma", "property": "band gap under pressure", "method": {"name": "r²SCAN+rVV10, from cells of slightly less and more volume with the shape and atoms relaxed, at 0 K", "program": "dft", "known_error": "In our tests of r²SCAN on nine mostly stiff crystals without moments, the gap's dE/d ln V was on average 1.0 eV from the measured one and its dE/dP 7 meV per GPa, though a soft crystal's error per GPa can be many times that."}, "notes": ["The remaining notes are on the crystal's structure and ground state.", "The ground state's two gaps alone don't show whether spin–orbit coupling has inverted the bands.", "Without spin–orbit coupling, the gap in r²SCAN+rVV10 of a compound of Pb, Bi or Po can be far wider than the real one, as it is in PbTe and Bi₂Te₃.", "With spin–orbit coupling a gap in r²SCAN+rVV10 is usually too narrow, unless the bands are inverted, so it needn't be nearer the real one than the gap without."], "caution": "Some of these results are doubtful; see the notes after them.", "values": {"gap_slope_with_pressure_meV_per_GPa": -41.4, "gap_slope_with_log_volume_eV": 2.28, "least_direct_gap_slope_with_log_volume_eV": 2.24, "hydrostatic_bulk_modulus_GPa": 55.1}, "structure": {"cell": {"a": 8.122, "b": 4.439, "c": 10.893}, "sites": [["La", "4c", 0.2124, 0.25, 0.1555], ["Bi", "4c", 0.1119, 0.25, 0.4554], ["Te", "4c", 0.0871, 0.25, 0.8405]], "relaxed_in": "r²SCAN+rVV10", "starting_structure": "a guess, made by putting other elements into a known structure and scaling its cell"}, "ground_state": {"method": "r²SCAN+rVV10", "program": "dft", "energy_above_hull_meV_per_atom": 45, "band_gap_eV": 0.36, "band_gap_with_spin_orbit_eV": 0.26, "magnetic_order": "none"}, "notes_on_the_results": {"notes": ["With 1% less and more volume (steps of 0.01 in ln V), and the shape and atoms relaxed, the pressure changes by +0.56 and −0.54 GPa, which is a bulk modulus of 55.1 GPa. Each 1% of volume changes a by 0.30%, b by 0.28% and c by 0.41%.", "The r²SCAN+rVV10 gap changes by −23 meV when squeezed and by +23 meV when stretched, so dE/d ln V is 2.28 eV and dE/dP is −41.4 meV per GPa.", "The least direct gap changes by −23 meV when squeezed and by +22 meV when stretched, so its dE/d ln V is 2.24 eV and its dE/dP is −40.7 meV per GPa.", "Spin–orbit coupling may invert the bands, and these values, which leave it out, could then be far off.", "The remaining notes are on the crystal's structure and ground state.", "The crystal lies 45 meV per atom above another structure of this formula, one built by analogy with a form of LaSbTe, in space group P4/nmm."]}, "run_times": {"this_property": ["r²SCAN+rVV10 relaxation in a fixed cell, 8 runs (12 atoms, 108 k-points): from 12 s (1 step) to 41 s (4 steps) on 16 vCPUs (Intel Xeon), summing to 3.3 min.", "r²SCAN+rVV10 single point with band energies, 3 runs (12 atoms, 60 k-points, bands at 31 k-points): 13 to 16 s each on 16 vCPUs (Intel Xeon), summing to 44 s.", "Together these used 65 vCPU-minutes."]}}